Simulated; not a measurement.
{"formula": "C8H4ClN2OTl", "space_group": "P2_1/c", "property": "electric field gradients and quadrupole couplings", "method": {"name": "r²SCAN+rVV10", "program": "dft", "known_error": "In our tests on 74 crystals, 83 quadrupole couplings of various elements lay typically 10% from the measured ones, and within 25% four times in five, though small ones can be far off."}, "notes": ["The gradients are for atoms at rest. Vzz is the tensor's principal value of largest size. A coupling is the size of eQVzz/h, for the isotope's tabulated quadrupole moment Q (Stone, IAEA, INDC(NDS)-0833, 2021). A site's number counts its element's sites in the structure's order.", "Spin–orbit coupling is left out, which can move the gradients at and beside Tl. In our tests it moved some heavy elements' by next to nothing, and Bi's in Bi₂Se₃ by over half.", "We haven't compared a gradient at Tl with measurement, so the known error doesn't cover it.", "Our tests had no ²H, and no ¹⁴N in a molecule. Where water or a CH₃, NH₃ or NH₄ group turns, a measured coupling is an average, and can be far smaller.", "The remaining notes are on the crystal's structure and ground state.", "The gap in r²SCAN+rVV10 is typically 20 to 30% too narrow, by our tests."], "caution": "Some of these results are doubtful; see the notes after them.", "structure": {"cell": {"a": 3.709, "b": 10.909, "c": 20.762, "beta": 95.99}, "sites": [["Tl", "4e", 0.2455, 0.1208, 0.4272], ["C", "4e", 0.0215, 0.2302, 0.5965], ["C", "4e", 0.12, 0.1446, 0.1175], ["C", "4e", 0.1393, 0.106, 0.182], ["C", "4e", 0.1824, 0.1265, 0.6293], ["C", "4e", 0.2045, 0.059, 0.0713], ["C", "4e", 0.243, 0.5121, 0.7003], ["C", "4e", 0.3032, 0.5599, 0.5886], ["C", "4e", 0.3262, 0.595, 0.6533], ["O", "4e", 0.2483, 0.5994, 0.9776], ["N", "4e", 0.1902, 0.7131, 0.9574], ["N", "4e", 0.3123, 0.0355, 0.6494], ["H", "4e", 0.1966, 0.0887, 0.0214], ["H", "4e", 0.2586, 0.5379, 0.7508], ["H", "4e", 0.3647, 0.6243, 0.5515], ["H", "4e", 0.4128, 0.6868, 0.6679], ["Cl", "4e", 0.0223, 0.2064, 0.2414]], "relaxed_in": "r²SCAN+rVV10", "starting_structure": "a measured one from the Crystallography Open Database"}, "values": {"sites": {"Tl": {"Vzz_1e21_V_per_m2": -13.8, "asymmetry": 0.81}, "C1": {"Vzz_1e21_V_per_m2": 1.54, "asymmetry": 0.44}, "C2": {"Vzz_1e21_V_per_m2": 1.62, "asymmetry": 0.93}, "C3": {"Vzz_1e21_V_per_m2": -3.41, "asymmetry": 0.8}, "C4": {"Vzz_1e21_V_per_m2": -3.87, "asymmetry": 0.09}, "C5": {"Vzz_1e21_V_per_m2": 2.87, "asymmetry": 0.28}, "C6": {"Vzz_1e21_V_per_m2": 2.73, "asymmetry": 0.31}, "C7": {"Vzz_1e21_V_per_m2": 2.86, "asymmetry": 0.09}, "C8": {"Vzz_1e21_V_per_m2": 3.01, "asymmetry": 0.12}, "O": {"Vzz_1e21_V_per_m2": 19.9, "asymmetry": 0.59, "isotope": "17O", "quadrupole_coupling_size_MHz": 12.3, "highest_NQR_line_MHz": 3.48}, "N1": {"Vzz_1e21_V_per_m2": -11.3, "asymmetry": 0.06, "isotope": "14N", "quadrupole_coupling_size_MHz": 5.58, "highest_NQR_line_MHz": 4.26}, "N2": {"Vzz_1e21_V_per_m2": -7.63, "asymmetry": 0.17, "isotope": "14N", "quadrupole_coupling_size_MHz": 3.77, "highest_NQR_line_MHz": 2.99}, "H1": {"Vzz_1e21_V_per_m2": 2.89, "asymmetry": 0.06, "isotope": "2H", "quadrupole_coupling_size_MHz": 0.2, "highest_NQR_line_MHz": 0.153}, "H2": {"Vzz_1e21_V_per_m2": 2.85, "asymmetry": 0.08, "isotope": "2H", "quadrupole_coupling_size_MHz": 0.197, "highest_NQR_line_MHz": 0.151}, "H3": {"Vzz_1e21_V_per_m2": 2.8, "asymmetry": 0.07, "isotope": "2H", "quadrupole_coupling_size_MHz": 0.194, "highest_NQR_line_MHz": 0.149}, "H4": {"Vzz_1e21_V_per_m2": 2.85, "asymmetry": 0.06, "isotope": "2H", "quadrupole_coupling_size_MHz": 0.197, "highest_NQR_line_MHz": 0.151}, "Cl": {"Vzz_1e21_V_per_m2": 34.6, "asymmetry": 0.09, "Vzz_axis": "towards a neighbouring C", "isotope": "35Cl", "quadrupole_coupling_size_MHz": 68.4, "highest_NQR_line_MHz": 34.2}}}, "ground_state": {"method": "r²SCAN+rVV10", "program": "dft", "energy_above_hull_meV_per_atom": 450, "magnetic_order": "none"}, "notes_on_the_results": {"notes": ["Among the atoms of Cl, Vzz lies along 2 different directions.", "By Löwdin's projections, Cl's p orbital along the axis of Vzz holds 1.28 electrons, and the two across it 1.93 each on average. These counts move charge from anions to cations, so they compare only between sites with like neighbours, and to about 0.03 electron. In our tests such counts followed large changes of a gradient, but not always those of about 10%.", "Where the asymmetry is near 1, Vzz's sign and axis say little.", "The remaining notes are on the crystal's structure and ground state.", "Its volume ends 5% smaller than in the measured structure from which it began. The calculation leaves out thermal and zero-point expansion."]}, "run_times": {"this_property": ["r²SCAN+rVV10 single point with electric field gradients (68 atoms, 54 k-points): 30 s on 16 vCPUs (AMD EPYC).", "r²SCAN+rVV10 single point (68 atoms, 54 k-points): 40 s on 16 vCPUs (AMD EPYC).", "Together these used 19 vCPU-minutes."]}}